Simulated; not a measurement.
{"property": "binding of a point defect to a dislocation", "host": "GaAs", "host_structure": "zinc-blende", "dislocation": "30° Shockley partial", "burgers_vector": "1/6⟨112⟩, 2.31 Å long", "line": "⟨110⟩", "glide_plane": "{111}", "core": "Ga core", "form": "glide set, with its core atoms paired along the line", "defect": "Ga in place of As", "series": ["Substitutes for As, and its vacancy, at the 30° Shockley partial (Ga core) in GaAs, by defect", "Ga in place of As at the dislocations of GaAs, by dislocation"], "definition": "The defect's energy in the perfect crystal less that at its best place found at the core, each over the same cell without it, so that a positive value means attraction. The defect is defined by the atoms added and removed, and may take any shape. The main value has the Fermi level at the middle of each method's own gap, and on each side the charge that HSE06 makes stable there, among those found. The cores' own bands keep their filling.", "cell": "A periodic cell of 576 atoms, 16.0 Å long along the line, has two straight dislocations of opposite sign, joined by a ribbon of intrinsic stacking fault. Each lies 19 Å from the nearest other, and the cell was strained to cancel its mean stress, except along the line. The two cores are chemically unlike, and can carry opposite charges, which shifts each one's electrostatic potential. One dislocation takes the defect.", "method": "Plane-wave PAW DFT in our DFT code, at 0 K, with no vibrations or spin–orbit coupling. Every run has a cutoff of 330 eV (the middle of its fade, and below the program's default for many elements), with our DFT code's larger frozen core for As, and Gaussian smearing of 0.01 eV. r²SCAN relaxed the structures, at its own lattice. The values in HSE06 and a dielectric-dependent r²SCAN hybrid (8.6% exact exchange, which is 1/ε∞ in r²SCAN) are single points on those. Each supercell's energy follows our DFT code's search for lower electronic states, magnetic ones included. The reference is a perfect supercell of 576 atoms with the same length along the line. Forces are under 0.02 eV/Å, at the k-point (¼, ¼, ¼). Charged cells have Kumagai and Oba's correction, with r²SCAN's static permittivity (a mean of 13.7), and the two cells are aligned by the potential at the atoms farthest from the cores. A charge counts only where our own test finds its carriers bound to the defect, and not spread through the cell or along a core. A carrier that only a hybrid's own relaxation would trap is missed.", "search": "At the core the learned potential PET-MAD made 68 relaxations, from unlike sites and from random leaps. At each charge of the main search another learned potential relaxed 48 starts. DFT relaxed 33 structures: the lowest of those and some sites picked for their strain or bonding, and at other charges its own lowest and some with a bond opened. The perfect crystal was searched likewise, with 15 in DFT.", "known_errors": "This kind of calculation missed its small check against measurements. In Si, r²SCAN binds neutral O 44% and neutral B 90% more strongly than measured, and neutral Au 53% more weakly, though measurements average over sites. A weaker check of sites, mostly against images of nitride alloys, passed with 9 of 10: in eight cases in GaN, AlN and diamond (four from one experiment) r²SCAN puts the solute on the observed side of the core, as its size alone would, and in GaN it picks the dislocation that gathers more Al, but not the one that gathers more Mg. Binding energies in other hosts, and the charge levels, are unchecked. In 15 repeats, a cell with 1.8 times the atoms changed r²SCAN's binding by 0.025 eV (3%) on average, and by up to 0.08 eV (20%) for a charged dopant in GaAs. In 5, a longer line changed it by 0.016 eV (1%) on average. In 29 random cases, two searches from different seeds, one twice as wide and neither with exchanges of atoms, gave main values within 0.05 eV in 25. For a vacancy and an interstitial in SiC they differed by 0.6 and 0.7 eV (19 and 66%). In 6 cases the energy at some charge differed by over 0.1 eV, so the other charges and the levels are less sure. On 67 bindings in 14 semiconductors, r²SCAN in VASP differed by 0.024 eV (2%) on average, and at most by 0.18 eV (43%), for Cu in InP. That leaves out five in which VASP ended in another spin state, and those in which it gave no value. In 58 tests of r²SCAN, PBEsol and RPBE on small cells, these settings gave forces within 0.5% of those at 600 eV with the default cores.", "charge": {"at_the_core": 0, "in_the_perfect_crystal": -1}, "binding_energy_eV": {"r²SCAN": 0.73, "HSE06": 0.87, "dielectric-dependent r²SCAN hybrid": 0.76}, "by_charge": {"+2": {"r²SCAN at the core": "4 Ga at 2.40–2.50 Å, 0.0 μB, but not stable while the clean core is neutral, so the core itself may hold these carriers", "r²SCAN in the perfect crystal": "4 Ga at 2.40–2.53 Å, 0.0 μB, and metastable, as freeing carriers to a band gains 0.10 eV"}, "+1": {"r²SCAN at the core": "4 Ga at 2.37–2.49 Å, 1.0 μB, but not stable while the clean core is neutral, so the core itself may hold these carriers", "r²SCAN in the perfect crystal": "4 Ga at 2.42–2.57 Å, 1.0 μB"}, "0": {"r²SCAN at the core": "4 Ga at 2.39–2.58 Å, 0.0 μB", "r²SCAN in the perfect crystal": "4 Ga at 2.40–2.49 Å, 0.0 μB", "binding_eV": {"r²SCAN": 1.0, "HSE06": 1.22}}, "−1": {"r²SCAN at the core": "4 Ga at 2.44–2.51 Å, 1.0 μB", "r²SCAN in the perfect crystal": "4 Ga at 2.38–2.52 Å, 1.0 μB"}, "−2": {"r²SCAN at the core": "4 Ga at 2.36–2.43 Å, 0.0 μB", "r²SCAN in the perfect crystal": "4 Ga at 2.36 Å, 0.0 μB"}}, "charge_levels": {"about": "Transitions between the charges that count, in eV above the perfect crystal's valence edge, so with no shallow, hydrogen-like ones. HSE06 has only the charges that r²SCAN makes stable in or near its gap, at the core or in the crystal. The core's are given only within the window in which the clean core stays neutral, as judged by the clean array's bands and by opening a bond to trap two carriers.", "r²SCAN": {"crystal's_gap": 0.96, "in_the_perfect_crystal": {"+1/0": 0.05, "−1/−2": 0.52}, "window": [0.18, 0.88], "at_the_core": {"0/−2": 0.76}, "binding_eV_with_the_Fermi_level_at_the_window's_ends": [1.0]}, "HSE06": {"crystal's_gap": 1.36, "in_the_perfect_crystal": {"+1/0": 0.13, "0/−1": 0.33, "−1/−2": 0.73}, "window": [1.27], "at_the_core": {"0/−2": 1.02}, "binding_eV_with_the_Fermi_level_at_the_window's_ends": [1.13]}}, "by_place": {"about": "r²SCAN's binding at each unlike place that it relaxed, with the charge 0 there and in the perfect crystal.", "columns": ["x from the core's middle (Å)", "y", "the clean site's volume (% over the crystal's)", "nearest atoms", "binding (eV)"], "rows": [[2.1, -0.4, 0.6, "4 Ga at 2.39–2.58 Å", 1.0], [2.1, -0.3, 9.2, "4 Ga at 2.45–2.56 Å", 0.91], [-0.4, -3.4, 4.4, "4 Ga at 2.45–2.69 Å", 0.59], [-0.2, -3.7, 4.4, "3 Ga at 2.37–2.40 Å", 0.26], [-1.0, 6.4, -2.5, "4 Ga at 2.37–2.56 Å", 0.17], [8.8, -10.1, 0.1, "4 Ga at 2.38–2.53 Å", 0.06, "between the dislocations"]]}, "structures_in_r²SCAN": {"about": "Of the main states. Atoms are given in Å from the guest, with z along the line, and at the core y normal to {111}. The crystal's nearest neighbours are 2.45 Å apart. A Löwdin charge depends on its basis, and suits only a comparison of the two places.", "clean_core": {"period_ang": 8.02, "in_8.02_ang_of_line": {"rings_of_3_4_5_or_7_atoms": {"5": 3}, "atoms_without_their_four_usual_neighbours": {"Ga bonded to 3 As and 1 Ga": 2}}, "shortest_and_longest_bonds_ang": {"Ga–As": [2.41, 2.56], "Ga–Ga": [2.48, 2.48]}, "least_and_greatest_bond_angle_deg": [88, 129]}, "at_the_core": {"ang_from_the_core's_middle": 2.2, "side": "level with its middle", "clean_site's_Voronoi_volume_percent_over_the_crystal's": 0.6, "clean_site's_neighbours": {"Ga": 4}, "nearest_atoms": "4 Ga at 2.39–2.58 Å", "ang_off_its_site": 0.36, "host_atoms_that_moved_over_0.3_bonds": 0, "moment_added_to_the_cell_muB": 0.0, "atoms": ["Ga 0.00 0.00 0.00", "Ga 1.36 0.86 -1.76", "Ga -2.05 1.14 0.43", "Ga -0.33 -2.37 -0.20", "Ga 0.88 1.00 2.21", "Ga -1.83 1.02 -2.47", "As 0.05 0.05 -3.74", "As 0.86 -3.21 1.86", "As 3.26 0.08 2.16", "As 1.41 3.35 -1.49", "As 0.91 -3.29 -2.12", "As 3.60 0.01 -1.86", "As -2.05 3.52 0.78", "As -2.66 -3.22 -0.53", "As -4.11 0.07 1.14", "Ga 0.27 4.23 0.54", "As -0.14 0.11 4.30"]}, "in_the_perfect_crystal": {"nearest_atoms": "4 Ga at 2.38–2.52 Å", "ang_off_its_site": 0.07, "host_atoms_that_moved_over_0.3_bonds": 0, "Lowdin_charge_e": -0.25, "moment_added_to_the_cell_muB": 1.0, "guest's_Hirshfeld_moment_muB": 0.2, "charge_correction_eV": 0.05, "atoms": ["Ga 0.00 0.00 0.00", "Ga -1.19 0.84 1.88", "Ga 2.22 0.85 -0.11", "Ga -0.08 -2.38 -0.13", "Ga -1.19 0.81 -2.07", "As 1.10 -3.25 1.90", "As 3.44 0.04 1.91", "As -0.06 0.03 3.94", "As -1.18 3.28 -2.04", "As -1.20 3.30 1.99", "As -3.52 0.03 1.99", "As 3.48 0.03 -2.06", "As 2.32 3.31 -0.05", "As 1.13 -3.30 -2.07", "As -2.36 -3.30 -0.06", "As -3.51 0.00 -2.04", "As -0.01 0.00 -4.06"]}}, "run_times": ["r²SCAN relaxation of the host alone in the dipole's cell, with a search for lower electronic states, in our DFT code (576 atoms): 48 s on one H200.", "a search of a defect's sites and shapes, with the learned potential PET-MAD, 2 runs (576 atoms): 209 to 379 s each on 16 vCPUs (AMD EPYC, Intel Xeon).", "r²SCAN relaxation of the defect in the dipole's cell, with a search for lower electronic states, in our DFT code, 33 runs (576 atoms): 45 to 165 s each on one H100.", "relaxations with a learned potential, and not DFT, 10 runs (576 atoms): 6 to 11 s each on one shared H100.", "r²SCAN relaxation of the host after the guest has left, in the dipole's cell, with a search for lower electronic states, in our DFT code, 2 runs (576 atoms): 68 to 73 s each on one H100.", "HSE06 single point of the defect in the dipole's cell, with a search for lower electronic states, in our DFT code, 5 runs (576 atoms): 96 to 106 s each on one H100.", "HSE06 single point of the host alone in the dipole's cell, with a search for lower electronic states, in our DFT code (576 atoms): 93 s on one H100.", "r²SCAN relaxation of carriers that the clean core traps, in the dipole's cell, with a search for lower electronic states, in our DFT code, 2 runs (576 atoms): 45 to 261 s each on one H200.", "HSE06 single point of carriers that the clean core traps, in the dipole's cell, with a search for lower electronic states, in our DFT code (576 atoms): 93 s on one H200.", "dielectric-dependent r²SCAN hybrid single point of the defect in the dipole's cell, with a search for lower electronic states, in our DFT code (576 atoms): 124 s on one H100.", "dielectric-dependent r²SCAN hybrid single point of the host alone in the dipole's cell, with a search for lower electronic states, in our DFT code (576 atoms): 113 s on one H200.", "r²SCAN relaxation of the host alone in the perfect supercell, with a search for lower electronic states, in our DFT code (576 atoms): 41 s on one H100.", "r²SCAN relaxation of the defect in the perfect supercell, with a search for lower electronic states, in our DFT code, 9 runs (576 atoms): 51 to 236 s each on one H200.", "r²SCAN relaxation of the defect in the perfect supercell, with a search for lower electronic states, in our DFT code, 6 runs (576 atoms): 48 to 174 s each on one H100.", "HSE06 single point of the defect in the perfect supercell, with a search for lower electronic states, in our DFT code, 4 runs (576 atoms): 88 to 1,352 s each on one H200.", "HSE06 single point of the host alone in the perfect supercell, with a search for lower electronic states, in our DFT code (576 atoms): 87 s on one H200.", "HSE06 single point of the defect in the perfect supercell, with a search for lower electronic states, in our DFT code (576 atoms): 174 s on one H100.", "dielectric-dependent r²SCAN hybrid single point of the defect in the perfect supercell, with a search for lower electronic states, in our DFT code (576 atoms): 130 s on one H200.", "dielectric-dependent r²SCAN hybrid single point of the host alone in the perfect supercell, with a search for lower electronic states, in our DFT code (576 atoms): 114 s on one H200."]}